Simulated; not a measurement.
{"material": "ZrO2 with Sn on 6.25% of the cation sites, as a (001) film at -2% biaxial strain", "wanted": "its permittivity, stiffness and piezoelectric constants", "series": ["ZrO2 with 2 X on cation sites, in a cell of 32 formula units, as a (001) film at -2% strain: the element X changes", "Fluorite oxides with 2 Sn on cation sites, in a cell of 32 formula units, as a (001) film at -2% strain: the host changes", "ZrO2 with 2 Sn on cation sites, in a cell of 32 formula units, as a (001) film: the strain changes"], "method": "Plane-wave PAW DFT in our DFT code, at 0 K, in a neutral periodic cell of 32 formula units, Zr30Sn2O64, with a smooth cutoff centred at 570 eV (510 in HSE06). Structures were searched with the learned potential PET-MAD, and relaxed on the forces of r²SCAN+rVV10. The cations are in one fixed quasi-random arrangement. The search for the tetragonal phase leans against forms in which Hf and Zr lose their eighth bond, so such a form can lie lower. The film is a bulk cell with no surfaces, whose plane is held at this strain from the same composition's stress-free polar phase (positive is tensile). It can stretch and shear out of that plane. The other phases are clamped to that plane, each in the lowest of the orientations that fit it best. One that wasn't found may last in an orientation that fits less well. Values in r²SCAN, PBEsol and LDA are each relaxed again in that functional, on its own lattice. Gaps are between the last filled and the first empty level on four k-points that include Γ, after a search for lower electronic states, and HSE06's are on the r²SCAN+rVV10 structures. Optical permittivities and Born charges are by perturbation theory, on k-points that our DFT code refines. The ions' harmonic response, the stiffness and the Berry phases are by finite differences on the k-point (¼, ¼, ¼).", "definitions": "Permittivities are relative and at fixed strain, stiffnesses are at fixed field, and piezoelectric constants are the proper ones. All are those of one domain, with no part from moving walls, hopping defects or a change of phase. Axes 1, 2 and 3 are x, y and z, which lie along or near each cell's a, b and c. In the polar phase a is the long axis, and c points along the polarisation as counted from the fluorite structure. The tetragonal phase has a cell like the fluorite's, and its fourfold axis is that of its largest shift, which is usually a. d33f is along the normal of the film, with the plane across it clamped. A mean is a third of the trace. Stiffnesses are the slopes of the stress in the strained state, and C13 is that of σ3. The effective polar frequency is that at which one vibration with all the Born charges' strength would give the ions' part of the permittivity. The shifts are means along axis 3, for a field or a strain along it, and linearity is tested only there. Coordinations are Hoppe's effective ones.", "known_errors": ["Mean errors of r²SCAN+rVV10 against measurements at room temperature, with marks that were set beforehand: monoclinic and polar fluorites' static permittivity, 17% on 4 values (mark 25%); bulk yttria-stabilised zirconia's static permittivity, 21% on 4 values (mark 20%) and 44% on 1 change with doping, which misses; doped tetragonal and cubic films' static permittivity, 41% on 6 values (mark 25%), which misses; yttria-stabilised zirconia's optical permittivity, 9% on 1 value (mark 10%).", "For HfO2 and its alloys alone, the sizes were off by these amounts: static permittivity −31 to +145% (8 values).", "For ZrO2 and its alloys alone, the sizes were off by these amounts: static permittivity −11 to +27% (6 values); optical permittivity +9% (1 value).", "Laboratories differ by up to about half on these permittivities. Stiffnesses, piezoelectric constants, strained films and uncompensated vacancies weren't checked against measurements.", "Against denser k-meshes, in one or two doped cells, the semilocal permittivities, stiffnesses and e33 moved by 0.2% at most, and the shears' e by under 2%, but the one k-point splits tetragonal HfO2's two equal principal values by up to 6%.", "In 16 polar cells VASP, along our DFT code's patterns of shifts, differed on average by 2.9% in the ions' part of ε33, 3.7% in e33 and 0.6% in C33.", "In 3 doped hafnias, the standard deviation between two or three quasi-random arrangements was 0 to 2% in the monoclinic phase's mean static permittivity, 1 to 5% in the polar one's, 18 to 39% in the tetragonal one's and 7 to 43% in e33.", "In 5 doped zirconias, the standard deviation between two or three quasi-random arrangements was 0 to 1% in the monoclinic phase's mean static permittivity, 1 to 10% in the polar one's, 2 to 7% in the tetragonal one's and 3 to 32% in e33."], "phases": {"polar orthorhombic (Pca2₁)": {"mean_static_permittivity": {"r²SCAN+rVV10": 23.0, "r²SCAN": 23.7, "PBEsol": 24.2, "LDA": 22.8}, "static_permittivity_normal_to_the_film": {"r²SCAN+rVV10": 25.7, "r²SCAN": 26.7, "PBEsol": 26.5, "LDA": 24.8}, "static_permittivity_11_22_33": {"r²SCAN+rVV10": [19.7, 23.5, 25.7], "r²SCAN": [20.2, 24.4, 26.7], "PBEsol": [20.8, 25.3, 26.5], "LDA": [19.6, 23.9, 24.8]}, "mean_optical_permittivity": {"r²SCAN+rVV10": 5.04, "r²SCAN": 5.02, "PBEsol": 5.51, "LDA": 5.48}, "e33_C_per_m2": {"r²SCAN+rVV10": -1.14, "r²SCAN": -1.02, "PBEsol": -1.05, "LDA": -1.29}, "e31_C_per_m2": {"r²SCAN+rVV10": -1.18, "r²SCAN": -1.46, "PBEsol": -1.1, "LDA": -0.85}, "e32_C_per_m2": {"r²SCAN+rVV10": -2.02, "r²SCAN": -2.03, "PBEsol": -1.91, "LDA": -1.87}, "e15_C_per_m2": {"r²SCAN+rVV10": -0.12, "r²SCAN": -0.18, "PBEsol": -0.11, "LDA": -0.05}, "e24_C_per_m2": {"r²SCAN+rVV10": 0.77, "r²SCAN": 0.76, "PBEsol": 0.82, "LDA": 0.84}, "d33f_pm_per_V": {"r²SCAN+rVV10": -2.86, "r²SCAN": -2.56, "PBEsol": -2.71, "LDA": -3.2}, "C11_C22_C33_GPa": {"r²SCAN+rVV10": [435, 390, 401], "r²SCAN": [414, 391, 403], "PBEsol": [420, 377, 389], "LDA": [452, 395, 405]}, "C23_C13_C12_GPa": {"r²SCAN+rVV10": [145, 130, 192], "r²SCAN": [143, 121, 180], "PBEsol": [143, 130, 188], "LDA": [151, 146, 208]}, "C44_C55_C66_GPa": {"r²SCAN+rVV10": [93, 98, 145], "r²SCAN": [91, 92, 140], "PBEsol": [86, 92, 137], "LDA": [90, 100, 146]}, "gap_eV": {"r²SCAN+rVV10": 4.3, "r²SCAN": 4.27, "PBEsol": 3.65, "LDA": 3.71, "HSE06": 5.41}, "lattice_constants_A": {"r²SCAN+rVV10": [5.17, 4.956, 5.149], "r²SCAN": [5.191, 4.966, 5.16], "PBEsol": [5.158, 4.947, 5.141], "LDA": [5.112, 4.914, 5.104]}, "what_explains_them_in_r²SCAN+rVV10": {"angles_deg": [90.2, 90.0, 90.0], "volume_per_cation_site_A3": 32.98, "density_g_per_cm3": 6.291, "by_element": {"Sn": {"coordination": 6.7, "bond_A": 2.108, "bader_charge_e": 2.62, "mean_born_charge_e": 4.63, "shift_against_O_pm_per_MV_per_cm": 0.83, "shift_against_O_pm_per_percent_of_strain": -1.14}, "Zr": {"coordination": 6.8, "bond_A": 2.131, "bader_charge_e": 2.69, "mean_born_charge_e": 5.37, "shift_against_O_pm_per_MV_per_cm": 0.83, "shift_against_O_pm_per_percent_of_strain": -0.92}, "O": {"coordination": 3.4, "bond_A": 2.128, "bader_charge_e": -1.34, "mean_born_charge_e": -2.66}}, "mean_stress_in_the_plane_GPa": -9.5, "anions'_mean_polar_shift_A": 0.302, "effective_polar_frequency_per_cm": 324, "ions'_part_of_the_permittivity_33": {"linear": 20.8, "between fields of ±1 MV/cm": 20.8}, "with_the_ions_clamped": {"e33_C_per_m2": 0.67, "C33_GPa": 435}, "ions'_part_of_e33_C_per_m2": {"linear": -1.82, "between strains of ±0.5%": -1.82}}}, "tetragonal (P4₂/nmc)": {"orientation": "It has its fourfold axis along the film's normal.", "mean_static_permittivity": {"r²SCAN+rVV10": 51.5, "r²SCAN": 46.7, "PBEsol": 58.2, "LDA": 47.4}, "static_permittivity_normal_to_the_film": {"r²SCAN+rVV10": 18.1, "r²SCAN": 17.9, "PBEsol": 24.9, "LDA": 28.5}, "static_permittivity's_principal_values": {"r²SCAN+rVV10": [18.1, 59.9, 76.3], "r²SCAN": [17.9, 50.1, 72.1], "PBEsol": [24.2, 66.9, 83.5], "LDA": [27.3, 55.3, 59.5]}, "mean_optical_permittivity": {"r²SCAN+rVV10": 5.05, "r²SCAN": 4.99, "PBEsol": 5.55, "LDA": 5.56}, "gap_eV": {"r²SCAN+rVV10": 4.57, "r²SCAN": 4.64, "PBEsol": 3.88, "LDA": 3.88, "HSE06": 5.66}, "lattice_constants_A": {"r²SCAN+rVV10": [5.17, 4.956, 5.24], "r²SCAN": [5.191, 4.966, 5.281], "PBEsol": [5.158, 4.947, 5.214], "LDA": [5.112, 4.914, 5.145]}, "share_of_Hf_and_Zr_with_eight_bonds_of_those_that_vacancies_allow": {"r²SCAN+rVV10": 1.0, "r²SCAN": 0.83, "PBEsol": 1.0, "LDA": 1.0}, "what_explains_them_in_r²SCAN+rVV10": {"angles_deg": [89.8, 89.9, 90.0], "volume_per_cation_site_A3": 33.56, "density_g_per_cm3": 6.181, "by_element": {"Sn": {"coordination": 5.5, "bond_A": 2.056, "bader_charge_e": 2.59, "mean_born_charge_e": 4.44, "shift_against_O_pm_per_MV_per_cm": 0.92}, "Zr": {"coordination": 6.5, "bond_A": 2.143, "bader_charge_e": 2.69, "mean_born_charge_e": 5.43, "shift_against_O_pm_per_MV_per_cm": 0.49}, "O": {"coordination": 3.2, "bond_A": 2.138, "bader_charge_e": -1.34, "mean_born_charge_e": -2.68}}, "mean_stress_in_the_plane_GPa": -2.4, "anions'_mean_tetragonal_shift_along_a_b_c_A": [0.0, 0.02, 0.29], "effective_polar_frequency_per_cm": 201, "ions'_part_of_the_permittivity_33": {"linear": 13.4, "between fields of ±1 MV/cm": 13.4}}}, "monoclinic (P2₁/c)": {"orientation": "It has its long axis (when stress-free) along the film's normal and its twofold axis in the film's plane.", "mean_static_permittivity": {"r²SCAN+rVV10": 18.7, "r²SCAN": 19.1, "PBEsol": 19.5, "LDA": 18.5}, "static_permittivity_normal_to_the_film": {"r²SCAN+rVV10": 16.0, "r²SCAN": 16.2, "PBEsol": 16.5, "LDA": 15.7}, "static_permittivity's_principal_values": {"r²SCAN+rVV10": [15.7, 19.7, 20.8], "r²SCAN": [15.8, 20.3, 21.3], "PBEsol": [16.2, 20.5, 21.8], "LDA": [15.5, 19.3, 20.6]}, "mean_optical_permittivity": {"r²SCAN+rVV10": 4.89, "r²SCAN": 4.85, "PBEsol": 5.31, "LDA": 5.3}, "gap_eV": {"r²SCAN+rVV10": 4.15, "r²SCAN": 4.11, "PBEsol": 3.51, "LDA": 3.54, "HSE06": 5.23}, "lattice_constants_A": {"r²SCAN+rVV10": [5.17, 4.956, 5.362], "r²SCAN": [5.191, 4.966, 5.398], "PBEsol": [5.158, 4.947, 5.374], "LDA": [5.112, 4.914, 5.323]}, "what_explains_them_in_r²SCAN+rVV10": {"angles_deg": [97.7, 90.0, 90.0], "volume_per_cation_site_A3": 34.04, "density_g_per_cm3": 6.095, "by_element": {"Sn": {"coordination": 6.4, "bond_A": 2.093, "bader_charge_e": 2.62, "mean_born_charge_e": 4.61, "shift_against_O_pm_per_MV_per_cm": 0.58}, "Zr": {"coordination": 6.6, "bond_A": 2.124, "bader_charge_e": 2.68, "mean_born_charge_e": 5.3, "shift_against_O_pm_per_MV_per_cm": 0.44}, "O": {"coordination": 3.4, "bond_A": 2.122, "bader_charge_e": -1.34, "mean_born_charge_e": -2.63}}, "mean_stress_in_the_plane_GPa": -9.0, "effective_polar_frequency_per_cm": 365, "ions'_part_of_the_permittivity_33": {"linear": 11.3, "between fields of ±1 MV/cm": 11.3}}}}, "changes": {"from": "ZrO2 with Sn on 6.25% of the cation sites, as a (001) film at 0% biaxial strain", "the polar phase's static permittivity normal to the film": {"r²SCAN+rVV10": -2.0, "r²SCAN": -2.3, "PBEsol": -1.8, "LDA": -1.2, "methods_agree_on_the_sign": "yes"}, "the polar phase's e33, in C/m²": {"r²SCAN+rVV10": 0.92, "r²SCAN": 0.99, "PBEsol": 0.84, "LDA": 0.69, "methods_agree_on_the_sign": "yes"}, "the polar phase's d33 with its plane clamped, in pm/V": {"r²SCAN+rVV10": 2.81, "r²SCAN": 3.0, "PBEsol": 2.63, "LDA": 2.2, "methods_agree_on_the_sign": "yes"}, "the monoclinic phase's static permittivity normal to the film, with its long axis (when stress-free) along the film's normal and its twofold axis in the film's plane": {"r²SCAN+rVV10": -0.3, "r²SCAN": -0.5, "PBEsol": -0.4, "LDA": -0.3, "methods_agree_on_the_sign": "yes"}}, "r²SCAN+rVV10_structure_of_the_polar_phase": {"cell_A": [[10.34, 0.0, 0.0], [0.0, 9.911, 0.0], [0.0, -0.04, 10.298]], "fractional_positions": {"Sn": "0.9817 0.9921 0.9955; 0.7681 0.4926 0.7452", "Zr": "0.9839 0.9905 0.5011; 0.0152 0.7595 0.7503; 0.0160 0.7601 0.2501; 0.9832 0.4896 0.0007; 0.9853 0.4911 0.4992; 0.0162 0.2606 0.7501; 0.0158 0.2578 0.2499; 0.7647 0.9904 0.7504; 0.7670 0.9902 0.2495; 0.7345 0.7576 0.0003; 0.7334 0.7606 0.4997; 0.7663 0.4902 0.2514; 0.7343 0.2602 0.0001; 0.7345 0.2592 0.5002; 0.4848 0.9895 0.0003; 0.4836 0.9915 0.5003; 0.5153 0.7583 0.7493; 0.5159 0.7594 0.2504; 0.4847 0.4897 0.0005; 0.4839 0.4910 0.5008; 0.5159 0.2602 0.7513; 0.5161 0.2593 0.2506; 0.2661 0.9908 0.7515; 0.2654 0.9901 0.2499; 0.2338 0.7593 0.0015; 0.2341 0.7601 0.5005; 0.2659 0.4909 0.7509; 0.2659 0.4901 0.2497; 0.2343 0.2578 0.9996; 0.2343 0.2597 0.5001", "O": "0.8700 0.8552 0.8762; 0.8803 0.8529 0.6252; 0.8687 0.8531 0.3746; 0.8831 0.8541 0.1237; 0.9341 0.5870 0.8155; 0.8138 0.5882 0.5644; 0.9361 0.5872 0.3166; 0.8144 0.5873 0.0682; 0.8672 0.3545 0.8739; 0.8800 0.3555 0.6258; 0.8695 0.3525 0.3751; 0.8813 0.3528 0.1249; 0.9360 0.0884 0.8150; 0.8138 0.0874 0.5669; 0.9359 0.0870 0.3178; 0.8160 0.0867 0.0651; 0.6191 0.8940 0.8743; 0.6302 0.8983 0.6244; 0.6188 0.8977 0.3745; 0.6320 0.8957 0.1245; 0.6859 0.6612 0.8146; 0.5636 0.6641 0.5653; 0.6856 0.6629 0.3160; 0.5643 0.6623 0.0665; 0.6188 0.3966 0.8756; 0.6327 0.3992 0.6282; 0.6191 0.3968 0.3764; 0.6314 0.3967 0.1259; 0.6849 0.1617 0.8167; 0.5638 0.1656 0.5655; 0.6866 0.1630 0.3155; 0.5658 0.1616 0.0669; 0.3680 0.8529 0.8750; 0.3808 0.8540 0.6250; 0.3687 0.8537 0.3751; 0.3818 0.8529 0.1250; 0.4349 0.5874 0.8168; 0.3142 0.5882 0.5672; 0.4357 0.5872 0.3169; 0.3141 0.5867 0.0667; 0.3686 0.3531 0.8750; 0.3815 0.3541 0.6253; 0.3688 0.3536 0.3751; 0.3817 0.3524 0.1248; 0.4362 0.0870 0.8170; 0.3139 0.0879 0.5672; 0.4358 0.0877 0.3169; 0.3156 0.0868 0.0662; 0.1172 0.8990 0.8783; 0.1307 0.8974 0.6265; 0.1188 0.8970 0.3760; 0.1317 0.8958 0.1257; 0.1844 0.6644 0.8161; 0.0640 0.6636 0.5660; 0.1858 0.6627 0.3163; 0.0646 0.6610 0.0666; 0.1189 0.3975 0.8749; 0.1313 0.3977 0.6244; 0.1190 0.3966 0.3741; 0.1310 0.3938 0.1244; 0.1861 0.1639 0.8151; 0.0631 0.1643 0.5656; 0.1859 0.1625 0.3166; 0.0652 0.1596 0.0652"}}, "run_times": ["one phase's search with PET-MAD, and its r²SCAN+rVV10 relaxations in our DFT code, 6 runs (96 atoms): 146 to 471 s each on 8 vCPUs (AMD EPYC).", "one phase's r²SCAN+rVV10 relaxations in our DFT code as a clamped film, with starts and steps from PET-MAD, 3 runs (96 atoms): 150 to 359 s each on 8 vCPUs (AMD EPYC).", "r²SCAN+rVV10 relaxations and responses to fields and strains, for 3 phases, in our DFT code (96 atoms): 2,922 s on 16 vCPUs (Intel Xeon).", "the phases relaxed again in r²SCAN, in our DFT code, with steps from PET-MAD (96 atoms): 353 s on 8 vCPUs (Intel Xeon).", "r²SCAN relaxations and responses to fields and strains, for 3 phases, in our DFT code (96 atoms): 1,647 s on 16 vCPUs (AMD EPYC).", "the phases relaxed again in PBEsol, in our DFT code, with steps from PET-MAD (96 atoms): 217 s on 8 vCPUs (Intel Xeon).", "PBEsol relaxations and responses to fields and strains, for 3 phases, in our DFT code (96 atoms): 973 s on 16 vCPUs (AMD EPYC).", "the phases relaxed again in LDA, in our DFT code, with steps from PET-MAD (96 atoms): 238 s on 8 vCPUs (Intel Xeon).", "LDA relaxations and responses to fields and strains, for 3 phases, in our DFT code (96 atoms): 1,038 s on 16 vCPUs (Intel Xeon).", "HSE06 single points in our DFT code, with a search for lower electronic states (96 atoms): 24 s on one H100."]}